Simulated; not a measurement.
{"formula": "Ba2In2Al", "space_group": "C2/m", "property": "electric field gradients and quadrupole couplings", "method": {"name": "r²SCAN", "program": "dft", "known_error": "In our tests on 74 crystals, 83 quadrupole couplings of various elements lay typically 10% from the measured ones, and within 25% four times in five, though small ones can be far off."}, "notes": ["The gradients are for atoms at rest. Vzz is the tensor's principal value of largest size. A coupling is the size of eQVzz/h, for the isotope's tabulated quadrupole moment Q (Stone, IAEA, INDC(NDS)-0833, 2021). A site's number counts its element's sites in the structure's order.", "Spin–orbit coupling is left out, which can move the gradients at and beside In. In our tests it moved some heavy elements' by next to nothing, and Bi's in Bi₂Se₃ by over half."], "caution": "Some of these results are doubtful; see the notes after them.", "structure": {"cell": {"a": 13.159, "b": 4.784, "c": 12.54, "beta": 117.2}, "sites": [["Ba", "4i", 0.0033, 0, 0.1563], ["Ba", "4i", 0.1907, 0, 0.6136], ["In", "4i", 0.3172, 0, 0.9418], ["In", "4i", 0.4848, 0, 0.6176], ["Al", "4i", 0.3034, 0, 0.1654]], "relaxed_in": "r²SCAN", "starting_structure": "a calculated one from the Alexandria database"}, "values": {"sites": {"Ba1": {"Vzz_1e21_V_per_m2": 6.29, "asymmetry": 0.35, "isotope": "137Ba", "quadrupole_coupling_size_MHz": 35.9, "highest_NQR_line_MHz": 18.3}, "Ba2": {"Vzz_1e21_V_per_m2": -2.83, "asymmetry": 0.88, "isotope": "137Ba", "quadrupole_coupling_size_MHz": 16.1, "highest_NQR_line_MHz": 9.04}, "In1": {"Vzz_1e21_V_per_m2": 10.7, "asymmetry": 0.67, "isotope": "115In", "quadrupole_coupling_size_MHz": 201, "highest_NQR_line_MHz": 32.2}, "In2": {"Vzz_1e21_V_per_m2": 7.28, "asymmetry": 0.48, "isotope": "115In", "quadrupole_coupling_size_MHz": 136, "highest_NQR_line_MHz": 22.2}, "Al": {"Vzz_1e21_V_per_m2": 0.68, "asymmetry": 0.76, "Vzz_axis": "at 68° to its shortest bond (to In)", "isotope": "27Al", "quadrupole_coupling_size_MHz": 2.41, "highest_NQR_line_MHz": 0.662}}}, "ground_state": {"method": "r²SCAN", "program": "dft", "energy_above_hull_meV_per_atom": 24, "magnetic_order": "none"}, "notes_on_the_results": {"notes": ["By Löwdin's projections, Al's p orbital along the axis of Vzz holds 0.73 electrons, and the two across it 0.74 each on average. These counts move charge from anions to cations, so they compare only between sites with like neighbours, and to about 0.03 electron. In our tests an imbalance of under 0.2 electron followed the gradient poorly.", "At Ba1, Ba2, In1 and In2, a coarser mesh of k-points may change the gradient by up to a quarter, or by 0.04 × 10²¹ V/m² where it is small.", "Where the asymmetry is near 1, Vzz's sign and axis say little."]}, "run_times": {"this_property": ["r²SCAN single point with electric field gradients, 2 runs (10 atoms): 22 s (540 k-points) and 29 s (1,152 k-points) on 16 vCPUs (AMD EPYC).", "r²SCAN single point (10 atoms, 288 k-points): 16 s on 16 vCPUs (AMD EPYC).", "Together these used 18 vCPU-minutes."]}}